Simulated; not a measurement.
{"formula": "BaSr3Mg4", "space_group": "P4/mmm", "property": "relaxed structure and formation energy", "method": {"name": "r²SCAN", "program": "dft", "known_error": "On alloys and other crystals with few anions or none in our tests, it missed measured formation enthalpies by 0.05 eV per atom and volumes by 1.5% on average. Its competing phases and elements may have used any of our builds. Put on one zero, their energies agreed within 0.13 meV per atom in nine of ten, but about one magnetic run in fifty ended in another state."}, "notes": ["A learned potential took the relaxation's first steps, and DFT finished it. No distortion of lower symmetry was looked for, except any that an order of spins or orbitals brings, so the crystal may be unstable against one.", "The hull is built from a list of measured and predicted phases of these elements, in the same method. Most of those were relaxed by a learned potential and then loosely by DFT, which in a few left the potential's cell as it was.", "The states at the Fermi level are averaged over about 0.1 eV.", "A label such as Sr1 counts that element's sites, in the structure's order.", "The formation energy is relative to bcc Ba, fcc Sr (ferromagnetic in r²SCAN, unlike the real metal; the moments lower that metal by about 8 meV per Sr atom) and hcp Mg.", "Our list of phases has no other structure of this formula, so none was compared."], "structure": {"cell": {"a": 4.234, "c": 17.018}, "sites": [["Ba", "1a", 0, 0, 0], ["Sr", "1b", 0, 0, 0.5], ["Sr", "2g", 0, 0, 0.2563], ["Mg", "2h", 0.5, 0.5, 0.1364], ["Mg", "2h", 0.5, 0.5, 0.3784]], "relaxed_in": "r²SCAN", "before_relaxation": {"source": "a calculated one from the Alexandria database", "space_group": "P4/mmm", "cell": {"a": 4.249, "c": 16.694}, "sites": [["Ba", "1a", 0, 0, 0], ["Sr", "1b", 0, 0, 0.5], ["Sr", "2g", 0, 0, 0.2573], ["Mg", "2h", 0.5, 0.5, 0.1362], ["Mg", "2h", 0.5, 0.5, 0.3793]]}}, "values": {"formation_energy_eV_per_atom": -0.046, "energy_above_hull_meV_per_atom": 41, "cohesive_energy_eV_per_atom": 1.83, "band_gap_eV": 0.0, "states_at_fermi_level_per_eV_per_atom": 0.85, "unenhanced_sommerfeld_coefficient_mJ_per_K2_per_mol_of_atoms": 2.0, "density_g_per_cm3": 2.71, "volume_Å3_per_atom": 38.13, "magnetic_order": "none", "dimensions_of_bonding": 3, "is_polar": false, "nearest_neighbours_Å": {"Sr–Mg": 3.62, "Ba–Mg": 3.79}, "neighbours": {"Ba": "8 Mg at 3.79 Å, 4 Ba at 4.23 Å and 2 Sr at 4.36 Å", "Sr1": "8 Mg at 3.64 Å and 6 Sr (2 at 4.15 and 4 at 4.23 Å)", "Sr2": "8 Mg (4 at 3.62 and 4 at 3.64 Å), 5 Sr (1 at 4.15 and 4 at 4.23 Å) and 1 Ba at 4.36 Å", "Mg1": "4 Sr at 3.62 Å and 4 Ba at 3.79 Å", "Mg2": "8 Sr at 3.64 Å"}, "lowest_mixture_of_other_formulas": [{"formula": "SrMg2", "space_group": "P6_3/mmc", "share_of_atoms": 0.75, "formation_energy_eV_per_atom": -0.111, "structure_is_from": "the Materials Project"}, {"formula": "Ba13Sr2", "space_group": "P-1", "share_of_atoms": 0.137, "formation_energy_eV_per_atom": -0.022, "structure_is_from": "Alexandria"}, {"formula": "BaSr17", "space_group": "C2/m", "share_of_atoms": 0.113, "formation_energy_eV_per_atom": -0.006, "structure_is_by_analogy": true}], "energy_above_that_mixture_meV_per_atom": 41}, "notes_on_the_results": {"notes": ["The relaxed crystal is itself among the listed phases, one from Alexandria.", "No lower state came from starting with parallel or opposed spins. The first, coarse run had moments, which died in the relaxation."]}, "run_times": {"relaxation_and_ground_state": ["The learned potential PET-MAD, first guess at the structure, which DFT may not use (8 atoms): 14 s on 4 vCPUs (AMD EPYC).", "r²SCAN single point, 7 runs (8 atoms): from 6 s (144 k-points, light settings) to 24 s (144 k-points, spin-polarised, light settings) on 4 vCPUs (AMD EPYC), summing to 1.9 min.", "r²SCAN single point, 2 runs (16 atoms, 72 k-points, spin-polarised, light settings): 9 to 11 s each on 16 vCPUs (AMD EPYC).", "r²SCAN relaxation, 3 runs (8 atoms): from 9 s (288 k-points, 5 steps) to 20 s (144 k-points, spin-polarised, 6 steps) on 16 vCPUs (AMD EPYC), summing to 46 s.", "r²SCAN single point with band energies (8 atoms, 243 k-points, bands at 100 k-points): 10 s on 16 vCPUs (AMD EPYC).", "Together these used 29 vCPU-minutes."]}}